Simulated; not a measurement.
{"formula": "C2H7I3N2O2", "space_group": "P2_1/c", "property": "Bader charges", "method": {"name": "r²SCAN+rVV10, with Bader's analysis of the density", "program": "our DFT code", "known_error": "In our tests on over 100 crystals, our DFT code's and VASP's mean charges of an element differed by 0.01 e in the median, and by about 0.3 e at most, in perchlorates, where our DFT code's match a calculation with all the electrons."}, "notes": ["Sites are numbered by element in the order of the structure's list, and are given only where an element's atoms differ by 0.05 e or more.", "A Bader charge is not an oxidation state: in a salt it's usually smaller, and in an alloy it also counts how the atoms share the space.", "Our own script averages the atoms' charges, and gives any maximum of the density on a bond between two like atoms of a non-metal or metalloid to those atoms.", "The values leave out spin–orbit coupling.", "The remaining notes are on the crystal's structure and ground state.", "With spin–orbit coupling a gap in r²SCAN+rVV10 is usually too narrow, so it needn't be nearer the real one than the gap without."], "caution": "The crystal's structure or ground state is in some doubt; see the notes after the results.", "values": {"mean_charges_e": {"C": 1.52, "H": 0.39, "O": -1.24, "N": -1.27, "I": -0.25}, "charges_of_unlike_sites_e": {"H1": 0.11, "H2": 0.52, "H3": 0.11, "H4": 0.52, "H5": 0.52, "H6": 0.48, "H7": 0.47, "N1": -1.38, "N2": -1.17, "I1": -0.02, "I2": -0.34, "I3": -0.38}, "mean_basin_volumes_Å3": {"C": 6.7, "H": 3.7, "O": 17.1, "N": 14.8, "I": 48.4}}, "structure": {"cell": {"a": 9.731, "b": 8.828, "c": 12.433, "beta": 111.39}, "sites": [["C", "4e", 0.0245, 0.2304, 0.0012], ["C", "4e", 0.28, 0.2051, 0.0267], ["H", "4e", 0.041, 0.1469, 0.501], ["H", "4e", 0.1335, 0.0289, 0.0155], ["H", "4e", 0.2826, 0.1706, 0.5242], ["H", "4e", 0.2828, 0.731, 0.5339], ["H", "4e", 0.3977, 0.5857, 0.5457], ["H", "4e", 0.403, 0.7346, 0.4642], ["H", "4e", 0.4653, 0.7456, 0.1065], ["O", "4e", 0.0942, 0.6728, 0.5103], ["O", "4e", 0.3874, 0.1265, 0.0388], ["N", "4e", 0.1458, 0.1449, 0.015], ["N", "4e", 0.387, 0.702, 0.5379], ["I", "4e", 0.0756, 0.5096, 0.7867], ["I", "4e", 0.2353, 0.5073, 0.2365], ["I", "4e", 0.3898, 0.5229, 0.8089]], "relaxed_in": "r²SCAN+rVV10", "starting_structure": "a measured one from the Crystallography Open Database"}, "ground_state": {"method": "r²SCAN+rVV10", "program": "our DFT code", "energy_above_hull_meV_per_atom": 97, "magnetic_order": "none"}, "notes_on_the_results": {"notes": ["The remaining notes are on the crystal's structure and ground state.", "The ground state's band edges weren't searched for again with spin–orbit coupling, so its gap with that may be too wide.", "In our tests on crystals of molecules, so narrow a gap in r²SCAN+rVV10 was typically 25 to 40% narrower than HSE06's, which may itself be too narrow."]}, "run_times": {"this_property": ["Our DFT code, r²SCAN+rVV10 single point with Bader charges (64 atoms, 36 k-points): 71 s on 16 vCPUs (Intel Xeon)."]}}